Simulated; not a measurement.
{"formula": "Bi2Pt2O7", "space_group": "Fd-3m", "property": "point defect", "of": {"defect": "interstitial Bi"}, "method": {"name": "HSE06 supercell at one k-point, with the atoms held where r²SCAN left them after a search in PBEsol, and corrected for its size", "program": "VASP 6.6.1, with our DFT code for the band gap and the permittivities, and pydefect 0.10.1 for the correction"}, "notes": ["The search stops at a charge of +3, though the defect has more electrons to lose. So a level may be missing where the Fermi level is low.", "Each charge's spin was chosen at a k-point that splits degenerate levels, and in PBEsol unless another came close there, so a higher one may be the true one. Only its likeliest places were calculated, so a lower one may have been missed. Only the nearest neighbours are listed, so longer bonds may be left out.", "The remaining notes are on the crystal's structure and ground state.", "The ground state's two gaps alone don't show whether spin–orbit coupling has inverted the bands.", "With spin–orbit coupling a gap in r²SCAN is usually too narrow, unless the bands are inverted, so it needn't be nearer the real one than the gap without."], "caution": "The crystal's structure or ground state is in some doubt; see the notes after the results.", "values": {"host_band_gap_eV": 2.09, "stable_charges": [3, 2, 1, 0], "further_charges_may_be_stable": true, "transition_levels": [{"charges": "+3/+2", "above_valence_band_eV": 1.27, "below_conduction_band_eV": 0.82}, {"charges": "+2/+1", "above_valence_band_eV": 1.57, "below_conduction_band_eV": 0.52}, {"charges": "+1/0", "above_valence_band_eV": null, "below_conduction_band_eV": null}]}, "structure": {"origin_choice": 2, "cell": {"a": 10.423}, "sites": [["Bi", "16c", 0, 0, 0], ["Pt", "16d", 0.5, 0.5, 0.5], ["O", "8a", 0.125, 0.125, 0.125], ["O", "48f", 0.4183, 0.125, 0.125]], "relaxed_in": "r²SCAN", "starting_structure": "a calculated one from the Materials Project"}, "ground_state": {"method": "r²SCAN", "program": "our DFT code", "energy_above_hull_meV_per_atom": 11, "magnetic_order": "none"}, "notes_on_the_results": {"notes": ["Charges from +3 to +1 were calculated, in a supercell of 88 atoms whose images lie 10.4 Å apart. There, at one mean-value k-point, away from Γ, VASP relaxed 14 defect structures with PBEsol, and then, with r²SCAN, the best at each charge that the defect held. A relaxation stops, often at its first step in the second functional, once it is predicted to gain under 4 meV more in the first or 8 meV in the second, and that gain is counted. One that runs out of steps may have up to 50 meV left. The size correction (after Kumagai and Oba) uses a static permittivity of 34.", "VASP then ran HSE06 on four of the defect's structures and on the perfect cell, with the atoms held. Those are the states that were stable in r²SCAN or might become so, and the hybrid hasn't tested any other charge. The valence-band top is the perfect cell's highest level, moved by r²SCAN's step from its k-point to the true top, and the gap of 2.1 eV is HSE06's by our DFT code. These values leave out spin–orbit coupling, which narrows the ground state's gap by 0.25 eV.", "As the Fermi level rises through the gap, the defect's charge goes from +3 to +2, then +1, then 0. (+3/+2) lies 1.27 eV above the valence-band top and 0.82 eV below the conduction-band bottom. (+2/+1) lies 1.57 eV above the valence-band top and 0.52 eV below the conduction-band bottom. (+1/0) isn't settled: at a charge of 0, a further electron may well be held like the one before it, but this method can't show by how much. It isn't known whether the defect can turn negative.", "Counting from the valence-band top, the study from r²SCAN's energies, in the same gap, has (+3/+2) at 1.34 eV; (+2/+1) at 1.39 eV; (+1/0) not settled.", "At a charge of +3, it has 7 O at 2.28 to 2.51 Å. At a charge of +2, with one unpaired electron and 55% of the atoms' spin on one Pt, it has 7 O at 2.22 to 2.60 Å. At a charge of +1, with two unpaired electrons and 66% of the atoms' spin on three Pt, it has 7 O at 2.22 to 2.62 Å.", "The remaining notes are on the crystal's structure and ground state.", "In our tests on compounds of Rh, Ir, Pd, Pt or Au with oxygen or a halogen, so narrow a gap in r²SCAN was typically 45 to 65% narrower than HSE06's, which may itself be too wide."], "on_the_method": {"known_error": "This sort of defect wasn't checked systematically, but donors' levels deeper than 0.1 eV were 0.3 eV from measured ones on average, and anion vacancies' 0.5 eV."}}, "run_times": {"this_property": ["Our DFT code, HSE06 single point (22 atoms, 4×4×4 k-mesh): 23 s on 16 vCPUs (AMD EPYC).", "Our DFT code, r²SCAN single point with band energies (22 atoms, 4×4×4 k-mesh, bands at 4 k-points): 14 s on 4 vCPUs (Intel Xeon).", "Our DFT code, r²SCAN DFPT Γ-point phonons, permittivity and Born charges with their ground state (22 atoms, 5×5×5 k-mesh, further k-points of its own for the field's response): 86 s on 16 vCPUs (AMD EPYC).", "Our DFT code, r²SCAN DFPT Γ-point phonons with their ground state (22 atoms, 7×7×7 k-mesh): 2.9 min on 16 vCPUs (AMD EPYC).", "pydefect, finite-size charge corrections, 27 runs: 1 to 5 s each on 4 vCPUs (AMD EPYC), summing to 68 s.", "Its runs, timed or not, include those on the perfect crystal, and the semilocal search for the defect's structures."]}}